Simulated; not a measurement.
{"formula": "CaCu4P2", "space_group": "P4_2/mnm", "property": "electric field gradients and quadrupole couplings", "method": {"name": "r²SCAN", "program": "dft", "known_error": "In our tests on 74 crystals, 83 quadrupole couplings of various elements lay typically 10% from the measured ones, and within 25% four times in five, though small ones can be far off."}, "notes": ["The gradients are for atoms at rest. Vzz is the tensor's principal value of largest size. A coupling is the size of eQVzz/h, for the isotope's tabulated quadrupole moment Q (Stone, IAEA, INDC(NDS)-0833, 2021)."], "caution": "Some of these results are doubtful; see the notes after them.", "structure": {"cell": {"a": 7.256, "c": 3.769}, "sites": [["Ca", "2a", 0, 0, 0], ["Cu", "8i", 0.1639, 0.5834, 0], ["P", "4f", 0.2805, 0.2805, 0]], "relaxed_in": "r²SCAN", "starting_structure": "a calculated one from the Materials Project"}, "values": {"sites": {"Ca": {"Vzz_1e21_V_per_m2": -1.47, "asymmetry": 0.06, "isotope": "43Ca", "quadrupole_coupling_size_MHz": 1.45, "highest_NQR_line_MHz": 0.31}, "Cu": {"Vzz_1e21_V_per_m2": 1.59, "asymmetry": 0.37, "Vzz_axis": "at right angles to c", "isotope": "63Cu", "quadrupole_coupling_size_MHz": 8.48, "highest_NQR_line_MHz": 4.34}, "P": {"Vzz_1e21_V_per_m2": -5.64, "asymmetry": 0.57}}}, "ground_state": {"method": "r²SCAN", "program": "dft", "energy_above_hull_meV_per_atom": 0, "magnetic_order": "none"}, "notes_on_the_results": {"notes": ["By Löwdin's projections, Cu's d orbitals hold 9.75 electrons, and dxy + dx²−y² − (dxz + dyz)/2 − dz² is −0.04, with z along the axis of Vzz. These counts move charge from anions to cations, so they compare only between sites with like neighbours, and to about 0.03 electron. A positive imbalance makes Vzz more positive, but uneven p orbitals, which aren't counted, often outweigh it.", "At Ca and P, a coarser mesh of k-points may change the gradient by up to a quarter, or by 0.04 × 10²¹ V/m² where it is small.", "The remaining notes are on the crystal's structure and ground state.", "Learned potentials relaxed some other structures of this formula and put them higher, and DFT didn't calculate them, so one may still be lower."]}, "run_times": {"this_property": ["r²SCAN single point with electric field gradients (14 atoms, 980 k-points): 9 s on 16 vCPUs (AMD EPYC).", "r²SCAN single point with electric field gradients (14 atoms, 448 k-points): 22 s on 4 vCPUs (AMD EPYC).", "r²SCAN single point (14 atoms, 448 k-points): 31 s on 4 vCPUs (AMD EPYC).", "Together these used 5.9 vCPU-minutes."]}}